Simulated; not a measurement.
{"formula": "CoAuSe2", "space_group": "R-3m", "property": "optical response and colour of a metal", "method": {"name": "r²SCAN", "program": "dft", "known_error": "In our tests on 21 metals, its reflectance near 633 nm missed the measured one by 4 percentage points in the median, but by 19 to 28 in copper, TiN and AuAl₂, and in an earlier test by 38 in VN."}, "notes": ["The spectrum is that of independent particles, without local fields or spin–orbit coupling. The free electrons' damping isn't calculated, but taken as 0.1 eV. The transitions between bands are smeared by 0.1 eV, and their lifetimes, which would smooth peaks and dips, are left out.", "A reflectance is a flat surface's at normal incidence, and the colour is that of its mirror reflection in daylight. They and ε are means over polarisations. The film is free-standing and has that mean ε, and the sunlight is AM1.5G. The sphere is far smaller than the wavelength, and a value for a range is a mean over photon energy. The dip is the lowest clear local minimum from 390 to 750 nm, and its place is only rough.", "r²SCAN puts the filled d bands of Au too high, so any transitions from them begin too low, in a true metal by some tenths of an eV."], "caution": "Some of these results are doubtful; see the notes after them.", "structure": {"cell": {"a": 3.539, "c": 21.808}, "sites": [["Co", "3a", 0, 0, 0], ["Au", "3b", 0, 0, 0.5], ["Se", "6c", 0, 0, 0.3885]], "relaxed_in": "r²SCAN", "starting_structure": "a calculated one, made by putting other elements into a structure from the Materials Project or the Crystallography Open Database and relaxing it with the learned potential PET-OMat"}, "values": {"unscreened_plasma_energy_of_free_electrons_eV": null, "polarisation_of_plasmon_and_onset": "none, as they are those of the mean ε", "lowest_plasmon_eV": null, "interband_onset_eV": 1.09, "reflectance_percent": {"450 nm": 37, "550 nm": 46, "633 nm": 45, "650 nm": 45}, "permittivity_at_633_nm": {"ε1": 16, "ε2": 16}, "dip_in_reflectance": {"wavelength_nm": 410, "reflectance_percent": 35}, "interband_ε2": {"0.5 eV": 0.0, "0.75 eV": 0.0, "1 eV": 0.08, "1.25 eV": 5.8, "1.5 eV": 12, "2 eV": 17, "3 eV": 8.6, "5 eV": 7.7}, "colour_CIELAB": {"L*": 73, "a*": -3, "b*": 9, "C*": 9}, "sunlight_absorbed_by_an_opaque_piece_percent": 58, "daylight_through_a_10_nm_film_percent": 26, "width_of_hyperbolic_range_eV": 0.0, "absorption_of_a_small_sphere_in_water_um2_per_um3": {"400 to 700 nm": 12, "700 to 1350 nm": 1.8}, "mean_interband_ε2_from_800_to_2500_nm": 3.3}, "ground_state": {"method": "r²SCAN", "program": "dft", "energy_above_hull_meV_per_atom": 0, "magnetic_order": "none"}, "notes_on_the_results": {"notes": ["In this method it is a semimetal, whose few free carriers depend on how the Fermi level is smeared. Their plasma energy comes out about 0.3 eV, which is too rough to count as a value, and the plasmon gets none either.", "Up to 8 eV, the mean ε₂ of the transitions between bands has local peaks of 18 at 2.2 eV and 16 at 4.1 eV. It first reaches 1 at 1.09 eV.", "At 633 nm, depending on the polarisation, it reflects 47% across c and 42% along c, a contrast of 4 points by the unrounded values.", "The absorption of a small sphere of it in water has no strong, clear peak between 0.5 and 5 eV, but rises to 61 μm² per μm³ by 5 eV. The sphere's plasmon needs ε₁ near −3.5 and a small ε₂.", "From 5.63 eV to 8 eV, the highest that is looked at, ε₁ is negative for one polarisation and positive for another, and that is the widest of several such stretches. But to count as hyperbolic it has to be larger in size than ε₂ in both, and no such range is 0.05 eV wide. Within that stretch it comes nearest at 7.10 eV, where ε is 2.1 + 3.2i across c and −3.0 + 4.8i along c.", "The remaining notes are on the crystal's structure and ground state.", "The ground state's bands, in r²SCAN, touch or overlap only slightly, and that functional can close a real gap.", "Spin–orbit coupling takes the ground state's density of states at the Fermi level from 0.05 to 0.08 per eV per atom."]}, "run_times": {"this_property": ["r²SCAN single point with independent-particle optics (4 atoms, 800 k-points, 29 empty bands): 5.8 min on 4 vCPUs (AMD EPYC)."]}}